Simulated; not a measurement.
{"formula": "Rb2SrSnO4", "space_group": "I-4", "property": "refractive index and optical absorption", "method": {"name": "r²SCAN by independent particles, moved to HSE06's gap, without excitons, local fields, phonons or spin–orbit coupling", "program": "dft", "known_error": "In our tests on 54 crystals with direct gaps over 1.2 eV, it missed the refractive index measured below the gap by 3% on average, while Abbe numbers were about a quarter too high, and absorption near the edge was often only half the measured."}, "notes": ["The remaining notes are on the crystal's structure and ground state.", "The gap in r²SCAN is typically 20 to 30% too narrow, by our tests."], "values": {"refractive_index_at_long_wavelengths": 1.68, "electronic_permittivity": 2.84, "refractive_index_at_589_nm": 1.72, "refractive_index_at_589_nm_by_polarisation": {"across c": 1.72, "along c": 1.7}, "birefringence_at_long_wavelengths": 0.027, "birefringence_at_589_nm": 0.027, "abbe_number": 31, "onset_of_direct_absorption_at_1_per_μm_eV": 4.44, "onset_above_band_gap_eV": 0.34, "onset_of_direct_absorption_at_10_per_μm_eV": 4.91, "direct_absorption_at_589_nm_per_μm": 0, "efficiency_of_an_ideal_solar_cell_0.5_μm_thick_by_direct_absorption_percent": 0.0}, "structure": {"cell": {"a": 6.339, "c": 8.61}, "sites": [["Rb", "2a", 0, 0, 0], ["Rb", "2c", 0, 0.5, 0.25], ["Sr", "2b", 0, 0, 0.5], ["Sn", "2d", 0, 0.5, 0.75], ["O", "8g", 0.1595, 0.2869, 0.6325]], "relaxed_in": "r²SCAN", "starting_structure": "a calculated one from the Alexandria database"}, "ground_state": {"method": "r²SCAN", "program": "dft", "energy_above_hull_meV_per_atom": 68, "magnetic_order": "none"}, "notes_on_the_results": {"notes": ["Every transition is moved up by 1.01 eV, which makes the least direct gap 4.15 eV, as in HSE06. The band gap in HSE06 is 4.10 eV, and without phonons nothing is absorbed between the two.", "The transition across r²SCAN's least direct gap, at Γ, is weak: its Kane energy 2|p|²/m is 0.21 eV, as a mean over polarisations (0.31 across c and 0.00 along c). That is summed over the 2 transitions within about 0.03 eV of the lowest. The first transition at that point whose mean Kane energy is 1 eV or more lies 0.29 eV higher.", "Some polarisation reaches 1 per μm at 4.43 eV, and at 4.55 eV all of them do, a spread of 0.12 eV. By axis, it is first reached at 4.55 eV across c and 4.43 eV along c.", "Up to 11 eV, the mean ε₂, smoothed by 0.1 eV, has peaks of 2.2 at 6.2 eV, 3.2 at 8.0 eV and 2.9 at 9.7 eV.", "The onsets share the error of HSE06's gap. In our tests on crystals other than halides to which it gave 4 to 6 eV, HSE06 missed 14 measured band gaps by 0.4 eV on average, nearly always too narrow, and 28 edges of absorption by as much, either way."]}, "run_times": {"this_property": ["HSE06 single point with band energies (8 atoms, 3×3×3 k-mesh, bands at 5 k-points): 16 s on 16 vCPUs (Intel Xeon).", "r²SCAN single point with independent-particle optics (8 atoms, 5×5×5 k-mesh, 72 bands, k·p interpolation between the k-points): 37 s on 4 vCPUs (Intel Xeon).", "r²SCAN single point with independent-particle optics (8 atoms, 5×5×5 k-mesh, 1 k-point for the optics, 21 empty bands): 7 s on 4 vCPUs (AMD EPYC).", "Together these used 7.2 vCPU-minutes."]}}